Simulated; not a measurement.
{"formula": "Cd3TeS2", "space_group": "Fdd2", "property": "point defect", "of": {"defect": "Te on Cd's site", "site": ["Cd", "16b", 0.0182, 0.0783, 0.511]}, "method": {"name": "r²SCAN+rVV10 supercell at one k-point, searched from several starting structures in PBEsol, corrected for its size, and set against HSE06's band edges", "program": "VASP 6.6.1, with our DFT code for the band edges and the permittivity, and pydefect 0.10.1 for the correction"}, "notes": ["Charges from +4 to −2 were calculated, in a supercell of 72 atoms whose images lie 12.1 Å apart. There, at one mean-value k-point, away from Γ, VASP relaxed 29 defect structures with PBEsol, and then, with r²SCAN+rVV10, the best at each charge that the defect held. A relaxation stops, often at its first step in the second functional, once it is predicted to gain under 4 meV more in the first or 8 meV in the second, and that gain is counted. One that runs out of steps may have up to 50 meV left. The size correction (after Kumagai and Oba) uses a static permittivity of 9.8 to 9.9 by axis. Of three sites it is on the one that is lowest at a charge of +4, by 0.26 and 0.28 eV in PBEsol. Its other charges were started only there, and on another site its levels may differ.", "Only the nearest neighbours are listed, so longer bonds may be left out.", "The remaining notes are on the crystal's structure and ground state.", "Without spin–orbit coupling, a narrow gap in r²SCAN+rVV10 of a compound of Sb, Te, Hg or Tl can be too wide as well as too narrow."], "structure": {"cell": {"a": 8.579, "b": 25.74, "c": 12.114}, "sites": [["Cd", "16b", 0.0005, 0.2406, 0], ["Cd", "16b", 0.0184, 0.4186, 0.5164], ["Cd", "16b", 0.0182, 0.0783, 0.511], ["Te", "16b", 0.0017, 0.3295, 0.1331], ["S", "8a", 0, 0, 0.1355], ["S", "8a", 0, 0, 0.6361], ["S", "16b", 0.0006, 0.164, 0.1334]], "relaxed_in": "r²SCAN+rVV10", "starting_structure": "a calculated one from the Alexandria database"}, "values": {"host_band_gap_eV": 1.67, "stable_charges": [2, 1, 0, -1], "transition_levels": [{"charges": "+2/+1", "above_valence_band_eV": 0.37, "below_conduction_band_eV": 1.3}, {"charges": "+1/0", "above_valence_band_eV": 0.88, "below_conduction_band_eV": 0.79}, {"charges": "0/-1", "above_valence_band_eV": 1.39, "below_conduction_band_eV": 0.28}], "formation_energy_with_fermi_level_at_valence_band_top_eV": {"+2": 0.53, "+1": 0.9, "0": 1.78, "-1": 3.16, "-2": 4.96}, "formation_energy_with_fermi_level_in_mid_gap_eV": 1.73, "growth_for_these_energies": {"favours_the_defect": "most", "chemical_potentials_from_elements_at_0_K_eV": {"Te": 0.0, "Cd": -1.03}, "in_equilibrium_with": ["the phases into which the crystal would decompose, in its place", "elemental Te", "solid CdTe from the Materials Project"]}, "opposite_growth": {"chemical_potentials_from_elements_at_0_K_eV": {"Te": -1.03, "Cd": 0.0}, "in_equilibrium_with": ["the phases into which the crystal would decompose, in its place", "elemental Cd", "solid CdTe from the Materials Project"], "adds_to_formation_energy_eV": 2.07}, "unpaired_electrons": {"+2": 0, "+1": 1, "0": 0, "-1": 1}, "capture_of_a_carrier": {"charge_before": 0, "captures": "hole", "zero_phonon_line_eV": 0.88, "relaxation_energy_eV": 0.31, "mean_phonon_energy_meV": 16, "huang_rhys_factor": 19.7, "classical_barrier_to_nonradiative_capture_eV": 0.27, "emission_peak_if_radiative_eV": 0.57, "emission_width_at_300_K_eV": 0.3}}, "ground_state": {"method": "r²SCAN+rVV10", "program": "our DFT code", "energy_above_hull_meV_per_atom": 23, "magnetic_order": "none"}, "notes_on_the_results": {"notes": ["Aligned by the mean electrostatic potential, HSE06's valence-band top lies 0.28 eV below r²SCAN+rVV10's, and its conduction-band bottom 0.23 eV above r²SCAN+rVV10's, whose gap is 1.17 eV with the supercell's settings. These values leave out spin–orbit coupling, which narrows the ground state's gap by 0.10 eV. Unless it is said below, a deep level stays put while those edges move, so its depth changes by that edge's shift.", "At a charge of +2, it has 2 S at 2.64 Å and 2 Te at 2.82 to 2.89 Å, where Cd had 2 S at 2.53 Å and 2 Te at 2.79 Å. At a charge of +1, with one unpaired electron and 83% of the atoms' spin on two Te, it has 2 S at 2.62 to 2.65 Å and 2 Te at 2.84 to 3.29 Å, where Cd had 2 S at 2.53 Å and 2 Te at 2.79 Å, and lies 0.6 Å off the site. At a charge of 0, it has 2 S at 2.64 to 2.67 Å and 1 Te at 2.83 Å, where Cd had 2 S at 2.53 Å and 2 Te at 2.79 Å (of which 1 Te is now 3.58 Å away), and lies 0.9 Å off the site. At a charge of −1, with one unpaired electron and 55% of the atoms' spin on one Te, it has 2 S at 2.50 to 2.89 Å, 1 Cd at 2.85 Å and 1 Te at 3.33 Å, where Cd had 2 S at 2.53 Å and 2 Te at 2.79 Å (of which 1 Te is now 3.54 Å away), and lies 1.3 Å off the site, and one S atom has moved 0.9 Å away from the defect's site.", "These energies put the crystal 23 meV per atom above its competing phases of other formulas, which is within the functional's error, so it is taken as level with them, which narrows the chemical potentials' range or fixes them.", "At a charge of 0 the defect can capture a hole from the valence-band top, which frees 0.88 eV. The atoms then move, by 4.8 amu^½ Å in mass-weighted distance, and give 0.31 eV to phonons, so the emission peaks at 0.57 eV. Of that relaxation, 0.07 eV is the correction for the cell's size, mostly for the ions' polarisation beyond it. The motion and its forces are only those within the cell. By the forces that set off that motion, the phonons' mean energy is 16 meV, and so the Huang–Rhys factor is 20. That makes the band 0.16 eV wide at half its height in the cold, and 0.30 eV at 300 K. The two states' parabolas cross 0.27 eV up, which is the classical barrier to capture without light. Any error in HSE06's gap passes into these energies. Stiff modes rule the phonons' mean energy, so the Huang–Rhys factor is a lower bound. In our tests in GaN, this method's emission peaks were 0.15 to 0.9 eV too low."], "on_the_method": {"known_error": "This sort of defect wasn't checked systematically, but donors' levels deeper than 0.1 eV were 0.4 eV from measured ones on average, and anion vacancies' 0.6 eV; formation energies were 0.5 eV off for Schottky and Frenkel pairs, nearly all in halides, and a like calculation of neutral oxygen vacancies was 0.8 eV off."}}, "run_times": {"this_property": ["Our DFT code, r²SCAN single point (24 atoms, 15 k-points): 34 s on 4 vCPUs (AMD EPYC).", "Our DFT code, r²SCAN single point (24 atoms, 75 k-points): 25 s on 16 vCPUs (AMD EPYC).", "Our DFT code, r²SCAN single point with band energies (24 atoms, 15 k-points, bands at 33 k-points): 31 s on 16 vCPUs (AMD EPYC).", "Our DFT code, r²SCAN single point with band energies (24 atoms, 15 k-points, bands at 4 k-points): 37 s on 4 vCPUs (AMD EPYC).", "Our DFT code, HSE06 single point (24 atoms, 32 k-points): 5.4 min on 32 vCPUs (AMD EPYC).", "Our DFT code, r²SCAN single point with band energies (24 atoms, 32 k-points, bands at 4 k-points): 42 s on 4 vCPUs (AMD EPYC).", "Our DFT code, r²SCAN DFPT Γ-point phonons, permittivity and Born charges with their ground state (24 atoms, 48 k-points, further k-points of its own for the field's response): 7.0 min on 16 vCPUs (AMD EPYC).", "pydefect, finite-size charge corrections, 29 runs: 2 to 3 s each on 4 vCPUs (Intel Xeon), summing to 60 s.", "Its runs, timed or not, include those on the perfect crystal, and any on an element, but not those behind its hull of competing phases."]}}